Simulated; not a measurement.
{"formula": "Ba4YSbO8", "space_group": "Cmmm", "property": "Seebeck coefficient against doping and temperature", "of": {"carriers": "electrons"}, "method": {"name": "Boltzmann equation at a constant relaxation time, on HSE06's bands with spin–orbit coupling, as our own script fitted them to its levels and r²SCAN's", "program": "The DFT code and BoltzTraP2 26.3.1", "known_error": "In our only tests with gaps over 1 eV in r²SCAN, on three oxides and TiCoSb, whose gaps reach 2.2 eV, it fell short of all 14 measured coefficients, typically by a third."}, "notes": ["BoltzTraP2 interpolated the bands from 125 k-points that symmetry leaves distinct, and misses further points near the edges by about 2 meV.", "Each mass is that of one parabolic band with as many electrons and the same conductivity or Seebeck coefficient.", "The values without an axis are for grains of all orientations side by side.", "While one sign of carrier conducts, the coefficient depends on how the relaxation time changes with energy, and not on its length. The second set of values has scattering in proportion to the density of states, which in doped crystals missed measurements by more, nearly always falling short, and sometimes had the wrong sign.", "The highest power factor is sought among the dopings of 10¹⁷ to 10²¹ per cm³ that give the coefficient the carriers' own sign, and leave the Fermi level within 0.5 eV of the gap.", "Doping only moves the Fermi level in the static crystal's bands, which is crude at 10²¹ per cm³. Phonon drag and polarons are left out, and whether the crystal can be so doped or so heated isn't calculated.", "The remaining notes are on the crystal's structure and ground state.", "The gap in r²SCAN is typically 20 to 30% too narrow, by our tests."], "caution": "Some of these results are doubtful; see the notes after them.", "structure": {"cell": {"a": 5.933, "b": 13.514, "c": 5.962}, "sites": [["Ba", "4i", 0, 0.3528, 0], ["Ba", "4j", 0, 0.1482, 0.5], ["Y", "2a", 0, 0, 0], ["Sb", "2c", 0.5, 0, 0.5], ["O", "4i", 0, 0.1661, 0], ["O", "4j", 0, 0.3495, 0.5], ["O", "8o", 0.2616, 0, 0.2672]], "relaxed_in": "r²SCAN", "starting_structure": "a guess, made by putting other elements into another crystal's structure, and relaxing or resizing it with learned potentials"}, "values": {"net_doping_per_cm3": [1e+18, 1e+19, 1e+20, 1e+21], "seebeck_coefficient_microvolt_per_K": {"300 K": [-417, -225, -76, null], "600 K": [-510, -314, -139, null], "900 K": [-568, -371, -187, -68]}, "seebeck_coefficient_with_scattering_by_density_of_states_microvolt_per_K": {"300 K": [-368, -181, -49, null], "600 K": [-457, -263, -94, null], "900 K": [-508, -312, -129, -6]}, "seebeck_coefficient_by_axis_microvolt_per_K": {"a": {"300 K": [-418, -226, -77, null], "600 K": [-511, -315, -141, null], "900 K": [-571, -375, -192, -74]}, "b": {"300 K": [-415, -223, -75, null], "600 K": [-505, -309, -133, null], "900 K": [-555, -358, -170, -31]}, "c": {"300 K": [-418, -226, -77, null], "600 K": [-511, -315, -140, null], "900 K": [-571, -374, -191, -73]}}, "conductivity_over_relaxation_time_1e18_per_ohm_m_s": {"300 K": [0.051, 0.51, 4.9, null], "600 K": [0.049, 0.49, 4.8, null], "900 K": [0.048, 0.48, 4.6, 36]}, "conductivity_over_relaxation_time_by_axis_1e18_per_ohm_m_s": {"a": {"300 K": [0.058, 0.58, 5.6, null], "600 K": [0.057, 0.57, 5.5, null], "900 K": [0.055, 0.55, 5.4, 47]}, "b": {"300 K": [0.037, 0.36, 3.4, null], "600 K": [0.035, 0.35, 3.3, null], "900 K": [0.032, 0.32, 3.0, 15]}, "c": {"300 K": [0.058, 0.58, 5.6, null], "600 K": [0.057, 0.56, 5.5, null], "900 K": [0.055, 0.55, 5.4, 46]}}, "fermi_level_above_the_conduction_band_bottom_eV": {"300 K": [-0.06, 0.01, 0.13, null], "600 K": [-0.18, -0.05, 0.12, null], "900 K": [-0.31, -0.13, 0.08, 0.49]}, "conductivity_mass_in_electron_masses": {"300 K": [0.55, 0.55, 0.58, null], "600 K": [0.57, 0.57, 0.59, null], "900 K": [0.59, 0.59, 0.61, 0.78]}, "seebeck_mass_in_electron_masses": {"300 K": [0.55, 0.55, 0.57, null], "600 K": [0.57, 0.57, 0.59, null], "900 K": [0.59, 0.59, 0.61, 0.77]}, "highest_power_factor_over_relaxation_time_1e10_W_per_m_K2_s": {"300 K": 3.1, "600 K": 9.3, "900 K": 18}, "doping_at_that_power_factor_per_cm3": {"300 K": 4e+19, "600 K": 2e+20, "900 K": 3e+20}, "seebeck_coefficient_at_that_power_factor_microvolt_per_K": {"300 K": -128, "600 K": -114, "900 K": -115}, "gap_of_these_bands_eV": 4.69}, "ground_state": {"method": "r²SCAN", "program": "dft", "energy_above_hull_meV_per_atom": 0, "magnetic_order": "none"}, "notes_on_the_results": {"notes": ["The bands are r²SCAN's, corrected by a fit to HSE06's own levels at 38 k-points. Near the edges the fit misses a point that is left out of it by about 4 meV, on average.", "The bands have a gap of 4.69 eV, against a gap of 3.63 eV in r²SCAN with spin–orbit coupling.", "Within 0.3 eV of their bottom, the conduction bands have minima at the zone-boundary point k = (0, 1, 0) (one valley) and at Γ (one valley, 0.29 eV higher). Here k is in the reciprocal axes of the conventional cell. Valleys with a barrier of under 15 meV between them count as one.", "A null Seebeck coefficient at one doping is where the Fermi level would lie over 0.5 eV beyond the gap, which wasn't calculated."]}, "run_times": {"this_property": ["r²SCAN+SOC single point with band energies, 5 runs (14 atoms, 36 k-points): from 13 s (bands at 3 k-points) to 36 s (bands at 25 k-points) on 16 vCPUs (Intel Xeon), summing to 2.1 min.", "Gaussian-process model of a hybrid's correction to the bands, 3 runs: 1 s each on 4 vCPUs, summing to 3 s.", "HSE06+SOC single point with band energies, 2 runs (14 atoms, 3×3×3 k-mesh, light settings): 2.1 min (bands at 12 k-points) and 2.6 min (bands at 18 k-points) on 16 vCPUs (Intel Xeon).", "BoltzTraP2, band interpolation and Boltzmann transport (14 atoms, 13 bands, 125 irreducible k-points): 4 s on 4 vCPUs (AMD EPYC).", "BoltzTraP2, band interpolation and search for valleys (14 atoms, 13 bands, 125 irreducible k-points): 2 s on 4 vCPUs (AMD EPYC).", "Together these used 1.8 vCPU-hours."]}}